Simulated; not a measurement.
{"film": "amorphous In–Zn oxide (In:Zn = 5:1)", "defect": "an oxygen vacancy", "method": "Plane-wave PAW DFT in VASP 6.6.1, with the potentials In_d, Ga_d_GW, Zn, O and H, at 450 eV, in a periodic amorphous cell of about 72 metal atoms, made self-consistent at the one k-point (¼, ¼, ¼). Each run begins with a rough one in PBEsol, which in a charged cell gives a BRMIX warning, as it starts from neutral atoms. Every run is a single point at a structure that r²SCAN relaxed in our DFT code, in a cell that a learned potential had quenched. A defect's structure is a minimum from a search about one site. It needn't be the lowest there, nor its charge the stable one. The cell has one defect for about 100 O, and a uniform background cancels any charge. Its O are matched to the perfect film's by the least movement, which also names any vacant site, and a distance from the defect is from the nearest of that site and its H. r²SCAN and LAK are meta-GGAs, and HSE06 is a screened hybrid. A quadrupole coupling, as NMR sees it, is C_Q = eQV_zz/h, where V_zz is the largest principal value in size of the electric field gradient at the nucleus, with the atoms at rest and no spin. η is that tensor's asymmetry, from 0 to 1, and near 1 the sign of C_Q means little. Q is 2.85783 for ²H, −25.58 for ¹⁷O, 772 for ¹¹⁵In, 107 for ⁷¹Ga and 122 for ⁶⁷Zn, in mb (Pyykkö, Mol. Phys. 116, 1328, 2018), the last good to 8%. The cores are frozen, so their polarisation is left out. The atoms described are any H, any hydroxyl's O, the nearest metal to any H on metal and, where electrons are trapped, the nearby metal or pair of metals whose spheres gain most s electrons in r²SCAN. Beside an H, those must also match the metals that hold the electrons in our DFT code. If that leaves no O or no metal, the most changed one is added, which is that within 4 Å whose 1s level the defect moves most, up or down. In, Ga and Zn count as bonded to O within 2.65, 2.35 and 2.5 Å, and to H within 2.45, 2.2 and 2.25, and H to O within 1.3.", "film's_making": "The film is modelled by 7 cubic, periodic and stoichiometric cells of 174 atoms, with no surface and no hydrogen of their own. A learned potential cooled each from a melt, at 30 K/ps from 1,900 to 700 K, at no pressure. Most compositions were cooled more slowly, but those like this one then tend to crystallise. 1 more of this film's cells was dropped for beginning to crystallise. r²SCAN relaxed the cells to zero pressure, though a cube keeps a shear stress of about 1 GPa, and aged them: it put a vacancy (neutral, and +2) or a proton at each O, or a hydride beside each metal atom, relaxed, undid that and relaxed again, and kept any form that was over 0.04 eV lower with no O–O or metal–metal bond. A wider search can still find lower ones. A sputtered or ALD film isn't made so, and its structure may differ.", "known_errors": "Against PySCF's r²SCAN with all electrons in 11 small molecules, the gradients at In, Ga and Zn were on average 10 to 12% too small with the usual potentials, and 2 to 4% with semicore ones, which free the next s and p shells. With either they were about 4% too small at O, and 3% too large at H. In four cells of amorphous InGaZnO₄, semicore potentials raised In's by 10%, Ga's by 9% and Zn's by 4%. No value here is corrected for that. In five defects' cells with the usual potentials, a cutoff of 600 eV or four k-points moved an element's in r²SCAN by under 1% on average. No larger cell was tried, and no second code has repeated a film.", "lab_check": "Against seven measured couplings of Zn, Ga and O in crystalline oxides and hydroxides, r²SCAN's median miss was 20%, which misses our bar of 15%, LAK's 20% and HSE06's 18%. r²SCAN's were 20 to 26% too small at three Ga, 43% at the one Zn, and up to 17% too large at three O. With semicore potentials, which we tried afterwards, its median miss was 18%. We found none at In or H, or in a film.", "series": "Quadrupole couplings: oxygen vacancies in amorphous In–Zn oxide (In:Zn = 5:1)", "cell": {"name": "cell 7, site 167", "atoms_with_no_defect": "In60 Zn12 O102", "side_Å": 13.26, "film's_density_g/cm³": 6.63}, "charge": "+2", "metals_about_the_vacant_site_in_the_perfect_film": "In3Zn", "atoms_within_4_Å_of_the_defect_or_described_below,_by_their_numbers_in_this_cell,_xyz_in_Å": "the vacant site: 0.00 0.00 0.00; O 132: -1.35 1.02 -1.00; Zn 61: -2.06 0.17 0.51; O 81: -1.28 -1.89 0.28; In 59: 1.05 0.56 2.11; O 160: 1.92 1.50 0.18; In 9: 0.53 -2.36 -0.70; In 43: 0.42 2.25 -1.17; O 74: -0.77 1.49 1.96; O 164: 2.13 -1.33 -1.60; In 58: -1.47 -0.10 -2.74; O 148: -0.77 -2.05 -2.41; O 82: 0.52 1.31 -3.03; O 84: -0.13 -1.04 3.22; In 25: 3.34 0.01 -0.71; O 104: -2.67 -0.34 2.28; O 152: 2.80 -0.42 2.17; O 126: 1.59 -3.10 1.08; In 5: -1.70 -2.34 2.32; O 105: -0.63 3.85 -0.24; In 53: -2.96 -2.48 -1.00; O 149: -3.91 -0.79 -0.02", "nuclei": [{"nucleus": "¹⁷O of atom 74", "is": "the most changed O within 4 Å", "neighbours_(and_how_many_O_each_metal_has)": "In at 2.04 Å (5 O), In at 2.12 Å (5 O), In at 2.27 Å (6 O), Zn at 2.35 Å (5 O)", "from_the_defect_Å": 2.58, "in_the_perfect_film": "In at 2.06 Å (5 O), In at 2.07 Å (6 O), In at 2.15 Å (6 O)", "moved_from_there_Å": 0.25, "in_the_perfect_film_in_r²SCAN": {"C_Q_MHz": 5.26, "η": 0.47}, "C_Q_MHz": {"r²SCAN": -3.8, "LAK": -3.58, "HSE06": -4.01}, "η": {"r²SCAN": 0.64, "LAK": 0.66, "HSE06": 0.66}}, {"nucleus": "¹¹⁵In of atom 59", "is": "the most changed metal within 4 Å", "neighbours": "O at 2.01, 2.04, 2.18, 2.28 and 2.31 Å; nearest metal Zn at 3.06 Å", "from_the_defect_Å": 2.42, "in_the_perfect_film": "O at 2.04, 2.07, 2.18, 2.28, 2.35 and 2.44 Å; nearest metal Zn at 3.14 Å", "moved_from_there_Å": 0.25, "in_the_perfect_film_in_r²SCAN": {"C_Q_MHz": -367, "η": 0.61}, "C_Q_MHz": {"r²SCAN": -442, "LAK": -440, "HSE06": -474}, "η": {"r²SCAN": 0.51, "LAK": 0.5, "HSE06": 0.5}}], "other_atoms_within_4_Å": {"columns": "the atom (and its neighbours), its distance from the defect in Å, C_Q in MHz in the perfect film in r²SCAN, the same here in r²SCAN, LAK and HSE06, and η here in r²SCAN", "rows": ["O 132 (In2Zn, was In2Zn2) 1.97 2.65 4.10 3.64 4.41 0.09", "Zn 61 (5 O) 2.13 24.5 -37.3 -37.7 -39.0 0.59", "O 81 (In3Zn) 2.30 3.67 2.40 2.19 2.59 0.66", "O 160 (In4) 2.45 2.14 -0.92 -0.87 -1.01 0.21", "In 9 (5 O, was 6 O) 2.52 -134 247 243 260 0.76", "In 43 (5 O) 2.57 194 167 166 177 0.95", "O 164 (In3) 2.98 5.11 5.55 5.17 5.83 0.14", "In 58 (5 O, was 4 O) 3.11 -243 253 250 269 0.63", "O 148 (In4, was In3) 3.26 5.17 3.14 2.89 3.35 0.56", "O 82 (In4, was In3) 3.34 3.31 1.87 1.68 1.98 0.70", "O 84 (In4) 3.39 3.54 3.15 3.00 3.27 0.21", "In 25 (5 O) 3.42 252 283 281 296 0.80", "O 104 (In3Zn) 3.52 1.48 1.45 1.39 1.49 0.63", "O 152 (InZn2) 3.57 -2.84 -3.40 -3.14 -3.62 0.51", "O 126 (In3Zn) 3.65 -3.49 3.69 3.47 3.83 0.94", "In 5 (5 O) 3.71 113 205 202 217 0.27", "O 105 (In4) 3.91 -1.99 1.16 -1.09 1.23 0.96", "In 53 (6 O) 3.99 221 233 230 244 0.79", "O 149 (In2Zn2) 3.99 1.07 1.34 1.19 1.47 0.86"]}, "run_times": ["r²SCAN ground state, with core levels and field gradients, in VASP, 2 runs (173 to 174 atoms): 448 to 468 s each on 16 vCPUs (Intel Xeon).", "LAK ground state, with core levels and field gradients, in VASP (173 atoms): 1,020 s on 16 vCPUs (AMD EPYC).", "HSE06 ground state, with core levels and field gradients, in VASP (173 atoms): 2,720 s on 16 vCPUs (AMD EPYC)."]}